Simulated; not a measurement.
{"formula": "GdC2", "space_group": "I4/mmm", "property": "relaxed structure and ground state", "method": {"name": "r²SCAN+rVV10", "program": "dft", "in_general": "The crystal is relaxed with density functional theory in a plane-wave PAW code, using r²SCAN+rVV10, with spin. That is r²SCAN, a meta-GGA functional, with the nonlocal rVV10 term for dispersion forces. DFT starts from a learned potential's guess (PET-MAD or PET-OMat) where that lies near the starting structure, and from the starting structure too where the guess goes far. A few collinear magnetic orders are tried wherever a moment survives, and the relaxation keeps the starting symmetry unless such an order lowers it. All this is at 0 K, for perfectly ordered crystals, without zero-point energy, spin–orbit coupling or a Hubbard U."}, "values": {"volume_Å3_per_atom": 14.32, "density_g_per_cm3": 7.01, "formation_energy_eV_per_atom": -0.331, "cohesive_energy_eV_per_atom": 6.9, "band_gap_eV": 0.0, "magnetic_order": "antiferromagnetic", "net_spin_moment_μB_per_formula_unit": 0.0, "largest_atomic_spin_moment_μB": 6.93}, "structure": {"cell": {"a": 3.707, "c": 6.25}, "sites": [["Gd", "2a", 0, 0, 0], ["C", "4e", 0, 0, 0.3967]], "relaxed_in": "r²SCAN+rVV10", "starting_structure": "a calculated one from the Materials Project", "before_relaxation": {"space_group": "I4/mmm", "cell": {"a": 3.723, "c": 6.265}, "sites": [["Gd", "2a", 0, 0, 0], ["C", "4e", 0, 0, 0.3968]]}}, "notes_on_the_results": {"notes": ["Relaxed GdC₂: space group I4/mmm, 3 atoms in the primitive cell, 14.32 Å³ per atom, 7.01 g/cm³", "Neighbours: Gd has 10 C (2 at 2.48 and 8 at 2.70 Å) and 4 Gd at 3.71 Å. C has 1 C at 1.29 Å and 5 Gd (1 at 2.48 and 4 at 2.70 Å).", "Formation energy: −0.331 eV per atom, from ferromagnetic hcp Gd (space group P6_3/mmc) and graphite (space group P6_3/mmc).", "Cohesive energy: 6.90 eV per atom, from free atoms. The elements' own are Gd 4.29, C 7.71. These all leave out spin–orbit coupling, which usually lowers a free atom's energy more than a bound one's, and so would probably lower the crystal's cohesive energy.", "Magnetism: antiferromagnetic, with no net moment. Spins are parallel out to 3.71 Å, and opposed in all of the Gd–Gd pairs at 4.08 Å and in none at 5.24 Å. The spins form alternating (001) layers, 3.1 Å apart. The moments within atomic spheres, whose radii are about 0.4 of each atom's shortest bond and so grow with it, are Gd ±6.93 μB.", "This is the lowest state found from seven collinear starts. On the structure relaxed from parallel spins, rougher runs with fewer k-points give the states these energies in meV per Gd, by the share of Gd–Gd pairs that are opposed: this order (none at 3.71 Å, all at 4.08 Å and none at 6.25 Å), −18.7; half at 3.71 Å, half at 4.08 Å and all at 6.25 Å, −16.2; half at 3.71 Å, half at 4.08 Å and none at 6.25 Å, −9.0; none at 3.71 Å, half at 4.08 Å and all at 6.25 Å, −5.7; all at 3.71 Å, half at 4.08 Å and all at 6.25 Å, −0.4; parallel, 0. With each relaxed and with the full k-points, this state lies 20 meV per Gd below parallel spins. The list leaves out further states, from −0.2 up.", "Band gap (r²SCAN+rVV10): none, so it is a metal. The density of states at the Fermi level, averaged over about 0.1 eV, is 0.25 per eV per atom."]}, "run_times": {"this_calculation": ["r²SCAN+rVV10 single point, 8 runs (spin-polarised): from 3 s (3 atoms, 200 k-points) to 8 s (12 atoms, 200 k-points, light settings) on 4 vCPUs (AMD EPYC), summing to 43 s.", "r²SCAN+rVV10 single point, 3 runs (spin-polarised): from 4 s (6 atoms, 500 k-points, light settings) to 8 s (6 atoms, 2,744 k-points) on 16 vCPUs (AMD EPYC), summing to 16 s.", "r²SCAN+rVV10 relaxation (3 atoms, 800 k-points, spin-polarised, 5 steps): 7 s on 4 vCPUs (AMD EPYC).", "r²SCAN+rVV10 relaxation, 3 runs (spin-polarised): from 4 s (6 atoms, 392 k-points, 4 steps) to 12 s (6 atoms, 2,744 k-points, 4 steps) on 16 vCPUs (AMD EPYC), summing to 24 s.", "r²SCAN+rVV10 single point with band energies (6 atoms, 2,744 k-points, bands at 233 k-points, spin-polarised): 11 s on 16 vCPUs (Intel Xeon).", "Together these used 17 vCPU-minutes."]}}